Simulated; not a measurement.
{"property": "core-level binding energies and their shifts (XPS)", "surface": "bare Si(100), with buckled dimers (p(2×2))", "species": "thiophene (thiophene), adsorbed whole. 4 of its C are each bonded to 1 Si of the surface.", "structure_from": "r²SCAN+rVV10 in our DFT code relaxed it, after a search with a learned potential. It's the lowest structure found in which the adsorbate stays whole, and its reactions, which may lead lower, weren't searched for. In that functional it lies at -2.43 eV from the clean slab and the free adsorbate.", "series": ["Core levels after adsorption of aromatic rings on bare Si(100), with buckled dimers (p(2×2)), changing the ring", "Core levels after adsorption of thiophene on Si(100), changing how the surface is ended"], "slab": "The slab was cut from the bulk crystal, with 7 atomic layers and an H-capped back. The lowest 2 layers and their H are held. Here its cell has 56 Si, 20 H, 4 C and S in all, on 1.18 nm², which makes 0.85 of the added species per nm². The p(2×2) buckling stands in for the real face's closely related c(4×2).", "definition": "A binding energy is the energy that takes one electron out of that atom's core shell, with the other electrons relaxed and the nuclei held, as in the main line of an X-ray photoelectron spectrum (XPS). It counts from the clean face's vacuum level, with the substrate's own lines held where they are on the clean face, as spectra are aligned in practice. A measured spectrum counts from the sample's Fermi level, and so lies several eV lower, so it's the distances between the lines here, the substrate's included, that compare with one. A shift is this line less the other, so that a positive one is a higher binding energy. Its initial-state part is the change in the depth of the shell's Kohn–Sham level without a hole, and its final-state part is the rest, which is negative where the hole is better screened. Satellites, multiplets and vibrations are left out.", "method": "Plane-wave PAW DFT in VASP 6.6.1, in r²SCAN, HSE06 and PBEsol, all on that one structure, with a cutoff of 450 eV, real-space projectors, Gaussian smearing of 0.05 eV, a shifted 2×2 mesh, and the Coulomb kernel cut off across the vacuum. The PAW files are Si_GW, H, C and S_GW. Each energy is the difference of two self-consistent total energies, with and without the hole (ΔSCF). The hole is spherical and has no spin, and the rest of the core is frozen. The runs have no spin. The electron leaves the slab. Our own classical correction turns the thin slab, with a hole in every cell, into a thick solid with one hole. It treats the hole as a charge in a layered dielectric (after Komsa and Pasquarello, Phys. Rev. Lett. 110, 095505, 2013), whose permittivity is the slab's own answer to a field in r²SCAN. With a hole the bands' fillings are held, with few or no empty bands, so VASP's warnings of too few bands and of their order are expected. The energy is minimised until a step gains under 3 meV, or for at most 16 steps (twice, if those still gain over 30), in PBEsol from the ground state's orbitals, and then in each other functional from the last one's. That aims at the state which grows out of the ground state, though where the hole pulls an empty level down, electrons can drift into it. HSE06 took one point of that mesh, plus r²SCAN's change from there to the whole mesh. Charges are Bader's, from critic2, and count the hole's own. They're only a rough guide to a shift, since a hole makes its atom's basin swell, and the border between two atoms of one element moves easily. So a species' gain of Bader electrons overstates what the hole draws from the slab, most of all where its atom is bonded to the surface. A bond here is a distance within about 0.4 Å of the sum of two covalent radii.", "scale": "The calculation gives only differences, so each functional is made to match one measured line of each element, which no shift depends on: C 1s at 290.84 eV in CH4 gas (as given by Wang and Chong, 2025); S 2p3/2 at 170.2 eV in H2S gas (as given by Jolly, 1980); Si 2p3/2 at 107.1 eV in SiH4 gas (our estimate from the 107.3 eV that Ozaki et al., 2016 give for Si 2p, which we take for the doublet's centre).", "known_errors": "Our lab check was on bare and ended faces of Si, Ge, diamond and SiC, small organic molecules on Si and Ge, and bare III–V faces. r²SCAN missed 31 measured shifts between two lines of one element in one sample by 0.12 eV on average, or 25% of their mean size (HSE06 by 0.12 eV and PBEsol by 0.14 eV), and by 0.6 at most, and had the right sign in 24 of the 25 of 0.2 eV or more. It missed 6 distances between lines of unlike elements by 0.17 eV on average, or 0.06% (HSE06 by 0.16 eV and PBEsol by 0.24 eV), and by 0.3 at most. In a change of those from one species or surface to another it missed by 0.23 eV, or 25% of the changes' mean size. That met our own marks. It had no case like this one, with such a species on this sort of substrate, so these values' errors may be larger. On the molecules by which we chose the PAW files, r²SCAN's shifts differed on average from those of all-electron PySCF, whose whole core relaxes, by 0.05 eV for C (1%; 10 molecules; 0.03 eV in the final-state part alone), 0.29 eV for S (6%; 6 molecules; 0.05 eV in the final-state part alone) and 0.18 eV for Si (7%; 6 molecules; 0.11 eV in the final-state part alone). In tests on a few insulators and semiconductors, a line moved by 0.03 eV on average and 0.16 at most with the holes twice as far apart, at the same coverage (21 holes, in PBEsol); by 0.03 eV on average and 0.10 at most with a thicker slab (9 holes, in PBEsol); by 0.01 eV on average and 0.08 at most with a finer k-mesh (15 holes, in PBEsol); by 0.03 eV on average and 0.13 at most with a cutoff of 600 eV and exact projectors (9 holes, in r²SCAN). No shift of a surface species from a free molecule was checked against measurements, and such a one also has the error of the face's vacuum level. The lines are for this coverage, and include the field of the species in the other cells. In three PBEsol tests outside metals, a quarter of the coverage moved a line by 0.14 to 0.37 eV, or 14 to 27% of the species' change to the vacuum level. A line also depends on its structure: bonds 0.02 Å shorter moved one molecule's Hf 4f by 0.22 eV.", "substrate": {"about": "Its own lines are of a hole on one atom near the clean slab's middle, which is only 4 Å under its outermost atoms, moved by their initial-state shifts to the mean of that element's atoms there.", "binding_energy_eV": {"Si 2p3/2": {"r²SCAN": 104.24, "HSE06": 104.29, "PBEsol": 104.34}}, "standard_deviation_of_those_atoms'_levels_in_r²SCAN_eV": {"Si": 0.17}, "electronic_permittivity_in_the_slab's_middle_in_r²SCAN": 12.4, "change_of_the_vacuum_level_from_the_clean_face's_in_r²SCAN_eV": -0.44}, "lines": [{"line": "C 1s", "atom": "C1", "which_is": "C in thiophene, bonded to H and 2 C, and to Si of the surface", "atoms_like_it_with_itself": 2, "bond_lengths_ang": {"H": [1.09], "C": [1.56, 1.58], "surface Si": [2.0]}, "height_over_the_clean_face's_outermost_heavy_atom_ang": 1.3, "binding_energy_eV": {"r²SCAN": 289.21, "HSE06": 289.25, "PBEsol": 289.31}, "shifts": [{"from": "free thiophene's C bonded to H and 2 C", "eV": {"r²SCAN": -1.24, "HSE06": -1.24, "PBEsol": -1.2}, "initial-state_part_in_r²SCAN_eV": 1.28, "final-state_part_in_r²SCAN_eV": -2.52}], "in_r²SCAN": {"bader_charge_without_and_with_the_hole_e": [-0.51, -1.2], "species'_gain_of_bader_electrons_with_the_hole": 0.5, "correction_for_the_hole's_images_already_included_eV": 2.55}}, {"line": "S 2p3/2", "atom": "S2", "which_is": "S in thiophene, bonded to 2 C", "atoms_like_it_with_itself": 1, "bond_lengths_ang": {"C": [1.83, 1.83]}, "height_over_the_clean_face's_outermost_heavy_atom_ang": 2.4, "binding_energy_eV": {"r²SCAN": 167.41, "HSE06": 167.42, "PBEsol": 167.48}, "shifts": [{"from": "free thiophene's S bonded to 2 C", "eV": {"r²SCAN": -2.43, "HSE06": -2.45, "PBEsol": -2.42}, "initial-state_part_in_r²SCAN_eV": -0.11, "final-state_part_in_r²SCAN_eV": -2.32}], "in_r²SCAN": {"bader_charge_without_and_with_the_hole_e": [-0.03, -0.01], "species'_gain_of_bader_electrons_with_the_hole": 0.44, "correction_for_the_hole's_images_already_included_eV": 2.66}}, {"line": "C 1s", "atom": "C3", "which_is": "C in thiophene, bonded to H, C and S, and to Si of the surface", "atoms_like_it_with_itself": 2, "bond_lengths_ang": {"H": [1.09], "C": [1.56], "S": [1.83], "surface Si": [1.96]}, "height_over_the_clean_face's_outermost_heavy_atom_ang": 1.4, "binding_energy_eV": {"r²SCAN": 289.63, "HSE06": 289.67, "PBEsol": 289.72}, "shifts": [{"from": "free thiophene's C bonded to H, C and S", "eV": {"r²SCAN": -1.09, "HSE06": -1.11, "PBEsol": -1.1}, "initial-state_part_in_r²SCAN_eV": 1.12, "final-state_part_in_r²SCAN_eV": -2.21}], "in_r²SCAN": {"bader_charge_without_and_with_the_hole_e": [-0.66, -1.26], "species'_gain_of_bader_electrons_with_the_hole": 0.46, "correction_for_the_hole's_images_already_included_eV": 2.59}}, {"line": "Si 2p3/2", "atom": "Si4", "which_is": "surface Si bonded to 3 Si, and to C of the species", "atoms_like_it_with_itself": 4, "bond_lengths_ang": {"Si": [2.31, 2.37, 2.4], "species C": [1.96]}, "height_over_the_clean_face's_outermost_heavy_atom_ang": -0.3, "binding_energy_eV": {"r²SCAN": 104.25, "HSE06": 104.31, "PBEsol": 104.35}, "shifts": [{"from": "the substrate's own line", "eV": {"r²SCAN": 0.0, "HSE06": 0.02, "PBEsol": 0.01}, "initial-state_part_in_r²SCAN_eV": -0.12, "final-state_part_in_r²SCAN_eV": 0.12}], "in_r²SCAN": {"bader_charge_without_and_with_the_hole_e": [0.65, -0.78], "range_of_the_like_atoms'_initial-state_shifts_from_this_one_eV": [-0.03, 0.08], "correction_for_the_hole's_images_already_included_eV": 2.37}}], "agreement_of_the_functionals": {"shifts_whose_sign_they_agree_on": 3, "shifts_whose_sign_they_disagree_on": 0, "other_shifts_within_0.1_eV_of_zero_in_one_or_more": 1, "their_mean_span": "0.03 eV, or 2% of the shifts' mean size"}, "clean_face's_top_atoms'_binding_energies_in_r²SCAN_eV": ["Si bonded to 3 Si, 0.0 Å deep: 103.74", "Si bonded to 4 Si, 1.5 Å deep: 104.27", "Si bonded to 3 Si, 0.7 Å deep: 104.46"], "structure": {"about": "In Å, with z along the outward normal. The atoms with lines are numbered, and the rest of the species and the slab's nearest atoms follow.", "cell_ang": [[10.872, 0.0, 0.0], [0.0, 10.872, 0.0], [0.0, 0.0, 22.0]], "atoms": ["C1 0.00 0.00 0.00", "S2 -1.07 -2.18 1.11", "C3 0.41 -2.51 0.07", "Si4 -0.29 -3.11 -1.66", "C 1.12 -1.12 0.00", "C -1.39 -0.71 0.07", "H 1.74 -1.01 0.89", "H 0.11 0.62 0.90", "H -2.14 -0.08 0.56", "H 1.03 -3.26 0.57", "Si -1.92 -1.40 -1.67", "Si 2.05 -0.69 -1.70", "Si 0.43 0.99 -1.68", "Si 1.35 -2.38 -3.12", "Si -1.34 -5.03 -2.63", "Si -1.23 0.26 -3.11", "Si -2.58 -3.73 -4.18", "Si 0.07 -1.05 -4.52"]}, "run_times": ["the ground state of a slab in VASP, in PBEsol and then r²SCAN, with its answer to a field (81 atoms): 611 s on 16 vCPUs (AMD EPYC).", "the ground state of a slab in VASP, in PBEsol and then r²SCAN and then HSE06 (81 atoms): 415 s on 16 vCPUs (Intel Xeon).", "a core hole of a slab in VASP, in PBEsol and then r²SCAN, 4 runs (81 atoms): 172 to 245 s each on 16 vCPUs (AMD EPYC).", "a core hole of a slab in VASP, in PBEsol and then r²SCAN and then HSE06, 4 runs (81 atoms): 287 to 423 s each on 16 vCPUs (AMD EPYC)."]}